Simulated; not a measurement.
{"formula": "La2Hf2O5S2", "space_group": "I4/mmm", "property": "electronic permittivity and Born charges", "method": {"name": "HSE06 perturbation theory, with the ions held, on the structure from r²SCAN", "program": "dft", "known_error": "In our tests of HSE06 on 19 crystals without moments, the electronic permittivity was typically 2% from the measured one, and at worst 35% too low."}, "notes": ["Those differ slightly, which adds to the error of any difference between the runs, and can by itself fail a check.", "The indices and the reflectance, at normal incidence, hold well below the gap and above the vibrations, and the polarisability is by Clausius and Mossotti's relation. A single permittivity is a mean over directions, and the single index and the reflectance follow from the mean electronic permittivity. The principal indices are listed lowest first, and the birefringence is their spread.", "Tensors have x along a and y in the plane of a and b, and a Born tensor is that of the atom at its site's listed position, with a row for each direction of the field. An element's sites are numbered in the structure's order.", "The structure's stability wasn't tested in HSE06.", "The values leave out spin–orbit coupling.", "The remaining notes are on the crystal's structure and ground state.", "The gap in r²SCAN is typically 20 to 30% too narrow, by our tests."], "caution": "Some of these results are doubtful; see the notes after them.", "structure": {"cell": {"a": 4.028, "c": 24.096}, "sites": [["La", "4e", 0, 0, 0.33], ["Hf", "4e", 0, 0, 0.0803], ["O", "2a", 0, 0, 0], ["O", "8g", 0, 0.5, 0.1019], ["S", "4e", 0, 0, 0.204]], "relaxed_in": "r²SCAN", "starting_structure": "a calculated one, made by putting other elements into a structure from the Materials Project or the Crystallography Open Database and relaxing it with the learned potential PET-OMat"}, "values": {"electronic_permittivity": 4.59, "refractive_index": 2.14, "principal_refractive_indices": [2.096, 2.164, 2.164], "birefringence": 0.069, "reflectance_below_the_gap": 0.132, "electronic_polarisability_Å3_per_formula_unit": 25.4, "electronic_permittivity_tensor": [[4.68, 0, 0], [0, 4.68, 0], [0, 0, 4.39]], "born_charges_e": [{"site": "La", "mean": 3.8, "tensor": [[4.18, 0, 0], [0, 4.18, 0], [0, 0, 3.06]]}, {"site": "Hf", "mean": 5.44, "tensor": [[5.02, 0, 0], [0, 5.02, 0], [0, 0, 6.28]]}, {"site": "O1", "mean": -2.91, "tensor": [[-0.92, 0, 0], [0, -0.92, 0], [0, 0, -6.88]]}, {"site": "O2", "mean": -2.71, "tensor": [[-2.01, 0, 0], [0, -4.15, 0], [0, 0, -1.96]]}, {"site": "S", "mean": -2.38, "tensor": [[-2.57, 0, 0], [0, -2.57, 0], [0, 0, -1.98]]}]}, "ground_state": {"method": "r²SCAN", "program": "dft", "energy_above_hull_meV_per_atom": 0, "magnetic_order": "none"}, "notes_on_the_results": {"notes": ["The field's k-mesh was a little too coarse. So HSE06's response is corrected by two thirds of the change that r²SCAN shows from that mesh to a converged one, since HSE06's electronic permittivity changed by about that share in our tests. Uncorrected, the mean electronic permittivity is 4.55."]}, "run_times": {"this_property": ["HSE06 single point (11 atoms, 25 k-points): 9 s on 16 vCPUs (AMD EPYC).", "HSE06 DFPT permittivity and Born charges with their ground state (11 atoms, 25 k-points): 5.2 min on 16 vCPUs (AMD EPYC).", "r²SCAN DFPT permittivity and Born charges with their ground state (11 atoms, 25 k-points): 83 s on 4 vCPUs (AMD EPYC).", "r²SCAN DFPT permittivity and Born charges with their ground state (11 atoms, 100 k-points, further k-points of its own for the field's response): 13 s on 16 vCPUs (AMD EPYC).", "Together these used 95 vCPU-minutes."]}}